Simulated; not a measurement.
{"formula": "PbTe", "space_group": "I4/mmm", "property": "relaxed structure and formation energy", "method": {"name": "r²SCAN+rVV10", "program": "dft", "known_error": "On layered crystals in our tests, it missed measured formation enthalpies by 0.08 eV per atom and volumes by 1.9% on average. Its competing phases and elements may have used any of our builds. Put on one zero, their energies agreed within 0.13 meV per atom in nine of ten, but about one magnetic run in fifty ended in another state."}, "notes": ["The values with spin–orbit coupling rest on a further run, with no atom moved. All the others leave it out. In our tests on four compounds of Pb, formation energies lay 0.12 eV per atom below measured enthalpies on average without the coupling, and 0.03 below with it.", "The hull is built from a list of measured and predicted phases of these elements, in the same method. Most of those were relaxed by a learned potential and then loosely by DFT, which in a few left the potential's cell as it was.", "Without spin–orbit coupling, which lowers free atoms of Tl, Pb, Bi and Po, the cohesive energy is too high.", "The formation energy is relative to fcc Pb and trigonal Te.", "Without spin–orbit coupling, the gap in r²SCAN+rVV10 of a compound of Pb, Bi or Po can be far wider than the real one, as it is in PbTe and Bi₂Te₃.", "With spin–orbit coupling a gap in r²SCAN+rVV10 is usually too narrow, so it needn't be nearer the real one than the gap without."], "caution": "Some of these results are doubtful; see the notes after them.", "structure": {"cell": {"a": 4.616, "c": 13.652}, "sites": [["Pb", "4e", 0, 0, 0.1415], ["Te", "4e", 0, 0, 0.3598]], "relaxed_in": "r²SCAN+rVV10", "before_relaxation": {"source": "a calculated one from the Alexandria database", "space_group": "I4/mmm", "cell": {"a": 4.642, "c": 14.963}, "sites": [["Pb", "4e", 0, 0, 0.1588], ["Te", "4e", 0, 0, 0.361]]}}, "values": {"formation_energy_eV_per_atom": -0.384, "energy_above_hull_meV_per_atom": 105, "cohesive_energy_eV_per_atom": 3.19, "band_gap_eV": 0.18, "gap_is_direct": false, "least_direct_gap_eV": 0.91, "density_g_per_cm3": 7.64, "volume_Å3_per_atom": 36.36, "magnetic_order": "none", "formation_energy_with_spin_orbit_eV_per_atom": -0.309, "band_gap_with_spin_orbit_eV": 0.0, "states_at_fermi_level_with_spin_orbit_per_eV_per_atom": null, "dimensions_of_bonding": 2, "is_polar": false, "nearest_neighbours_Å": {"Pb–Te": 2.98}, "neighbours": {"Pb": "5 Te (1 at 2.98 and 4 at 3.26 Å) [PbTe₅ square pyramid]", "Te": "5 Pb (1 at 2.98 and 4 at 3.26 Å)"}, "shortest_distances_of_other_pairs_Å": {"Pb–Pb": 3.86}, "lowest_mixture_of_other_formulas": [{"formula": "PbTe2", "space_group": "I4/mcm", "share_of_atoms": 0.75, "formation_energy_eV_per_atom": -0.276, "structure_is_by_analogy": true}, {"formula": "Pb", "share_of_atoms": 0.25}], "energy_above_that_mixture_meV_per_atom": -177}, "measured": ["Measured on PbTe (Fm-3m): band gap 0.29 eV (bulk).", "Measured on PbTe (rock salt, Fm-3m): band gap 0.19 eV (4 K, earlier experiment).", "Measured on PbTe (cubic, Fm-3m): band gap 0.31 eV (298 K).", "Measured on PbTe (Fm-3m): cohesive energy 465 kJ/mol (heats of formation).", "Measured on PbTe (Fm-3m): density 8.16 g/cm³ (300 K).", "Measured on PbTe (rock salt, Fm-3m): density 8.2 g/cm³ (300 K).", "Measured on PbTe (Fm-3m): density 8.16 g/cm³ (given as specific gravity).", "Measured on PbTe (NaCl type (B1), Fm-3m): formation enthalpy -70.2 kJ/mol, or -0.364 eV/atom (298 K).", "Measured on PbTe (Fm-3m): formation enthalpy -70.3 kJ/mol, or -0.364 eV/atom.", "Measured on PbTe (B1, Fm-3m): formation enthalpy -0.379 eV/atom (298 K).", "Measured on PbTe (rocksalt, Fm-3m): smallest direct gap 0.32 eV (300 K).", "Measured on PbTe (rocksalt, Fm-3m): smallest direct gap 0.32 eV (300 K, direct).", "Measured on TePb (Fm-3m): volume 33.60 Å³/atom (diffraction).", "Measured on TePb (Fm-3m): volume 33.36 Å³/atom (120 K, diffraction).", "Measured on TePb (Fm-3m): volume 33.90 Å³/atom (diffraction)."], "notes_on_the_results": {"notes": ["DFT reaches this structure both by itself and after a learned potential has taken the relaxation's first steps. No distortion of lower symmetry was looked for, except any that an order of spins or orbitals brings, so the crystal may be unstable against one.", "With a gap as narrow as this crystal's, r²SCAN+rVV10 can put the wrong valley lowest, as it does in Ge.", "In a separate calculation of its elastic constants at 0 K, a strain lowered the structure's energy, so it came out mechanically unstable. These values are for it undistorted.", "Through its 5 Te, Pb shares edges with 8 Pb, and corners with 4 Pb (Pb–Te–Pb 179°).", "The strongest bonds, judged by their lengths, form layers, and the shortest contact between those is Te–Te at 3.83 Å.", "The crystal lies 105 meV per atom above another structure of this formula, a measured one (COD 9011358) in space group Fm-3m. That structure has a formation energy of −0.489 eV per atom and 34.2 Å³ per atom, and is listed with 2 atoms in its primitive cell. On its own mesh of k-points, that structure's gap is 1.0 eV in r²SCAN+rVV10.", "No moments survive from a start with parallel spins.", "The band gap is indirect, from Γ to a point near k = (0.13, 0.07, 1). The least direct gap lies at a point near k = (0.17, 0.16, 1). Here k is in the reciprocal axes of the conventional cell.", "With spin–orbit coupling it has no gap, as the valence and conduction bands overlap by at least 0.02 eV.", "No value is given for the states at the Fermi level with spin–orbit coupling, since the states vary too steeply with energy there for an average to describe them."]}, "run_times": {"relaxation_and_ground_state": ["The learned potential PET-MAD, first guess at the structure, which DFT may not use (4 atoms): 13 s on 4 vCPUs (AMD EPYC).", "r²SCAN+rVV10 single point, 5 runs (4 atoms): from 4 s (100 k-points, light settings) to 8 s (75 k-points, spin-polarised) on 4 vCPUs (AMD EPYC), summing to 29 s.", "r²SCAN+rVV10 relaxation, 4 runs (4 atoms): from 9 s (75 k-points, 7 steps) to 14 s (147 k-points, 7 steps) on 4 vCPUs (AMD EPYC), summing to 46 s.", "r²SCAN+rVV10 single point with band energies, 4 runs (4 atoms, 147 k-points): from 6 s (bands at 17 k-points) to 8 s (bands at 88 k-points) on 4 vCPUs (AMD EPYC), summing to 28 s.", "r²SCAN+rVV10+SOC single point with band energies (4 atoms, 100 k-points, bands at 11 k-points): 10 s on 4 vCPUs (AMD EPYC).", "r²SCAN+rVV10+SOC single point with density of states (4 atoms, 1,125 k-points): 13 s on 16 vCPUs (AMD EPYC).", "Together these used 12 vCPU-minutes."]}}